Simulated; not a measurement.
{"film": "amorphous InGaZnO₄ of low density (5.24 g/cm³)", "defect": "an oxygen vacancy", "method": "Plane-wave PAW DFT in VASP 6.6.1, with the potentials In_d, Ga_d_GW, Zn, O and H, at 450 eV, in a periodic amorphous cell of about 72 metal atoms, made self-consistent at the one k-point (¼, ¼, ¼). Each run begins with a rough one in PBEsol, which in a charged cell gives a BRMIX warning, as it starts from neutral atoms. Every run is a single point at a structure that r²SCAN relaxed in our DFT code, in a cell that a learned potential had quenched. A defect's structure is a minimum from a search about one site. It needn't be the lowest there, nor its charge the stable one. The cell has one defect for about 100 O, and a uniform background cancels any charge. Its O are matched to the perfect film's by the least movement, which also names any vacant site, and a distance from the defect is from the nearest of that site and its H. r²SCAN and LAK are meta-GGAs, and HSE06 is a screened hybrid. A shift is a core electron's binding energy, as XPS sees it, less its element's mean in the perfect cell. An initial-state shift has no hole, and is that of the depth of r²SCAN's 1s level, for the metals too. A shift with the hole comes from the cost in total energy of taking an electron from one atom's O 1s, In 3d, Ga 2p or Zn 2p shell and out of the cell, while the valence electrons relax, without spin, and the atoms and the other core electrons are held. That cost less the 1s level's depth is set against its mean over eight O, or two atoms of that metal, drawn at random from the perfect cell, and the difference is added to the initial-state shift. A defect's cell is aligned with the perfect one on the levels of the half of the atoms that lie furthest from the defect. The atoms described are any hydroxyl's O, the nearest metal to any H on metal and, where electrons are trapped, the nearby metal or pair of metals whose spheres gain most s electrons in r²SCAN. Beside an H, those must also match the metals that hold the electrons in our DFT code. If that leaves no O or no metal, the most changed one is added, which is that within 4 Å whose 1s level the defect moves most, up or down. In, Ga and Zn count as bonded to O within 2.65, 2.35 and 2.5 Å, and to H within 2.45, 2.2 and 2.25, and H to O within 1.3.", "film's_making": "The film is modelled by 8 cubic, periodic and stoichiometric cells of 168 atoms, with no surface and no hydrogen of their own. A learned potential cooled each from a melt, at 10 K/ps from 1,900 to 700 K, in a swollen box that it then released, which left it less dense, with wider voids. r²SCAN relaxed the cells to zero pressure, though a cube keeps a shear stress of about 1 GPa, and aged them: it put a vacancy (neutral, and +2) or a proton at each O, or a hydride beside each metal atom, relaxed, undid that and relaxed again, and kept any form that was over 0.04 eV lower with no O–O or metal–metal bond. A wider search can still find lower ones. A sputtered or ALD film isn't made so, and its structure may differ.", "known_errors": "An initial-state shift can have the wrong sign beside a defect: in our first 450 or so defects, r²SCAN's hole added 0.4 to 1.0 eV at a hydroxyl, and took 0.3 to 1.0 eV from a metal with trapped electrons, 0.2 ± 0.1 from a hydride's metal and 0.1 ± 0.2 from an O beside a vacancy. Beside a charged defect that was alone, with no free carriers, the shifts would be roughly 0.2 eV higher for each positive charge and lower for each negative one, which can be 100% of them, and that isn't added. The few drawn atoms leave the zero of the shifts with a hole unsure by about 0.04 eV, or 8% of a shift of 0.5 eV. In five defects' cells, a cutoff of 600 eV or four k-points moved r²SCAN's shifts by at most 0.01 eV, or 2% of their mean size. Between gases, such shifts were within about 5% of those of PySCF with all electrons, though each metal had only two or three gases. No larger cell was tried, and no second code has repeated a film.", "lab_check": "Against hydroxyls' measured O 1s shifts in eight crystalline hydroxides and oxyhydroxides, r²SCAN's were 14% (0.16 eV) off on average, mostly too small, which passes our bar of 25%. LAK's and HSE06's were 12% off. In amorphous InGaZnO₄, ZnGa₂O₄ and ZnAl₂O₄, seven separations of O 1s from a metal's line, less the same in that metal's own oxide, were 92% (0.23 eV) off in r²SCAN, which misses that bar, though the sources themselves scatter by 0.1 to 0.3 eV. The shifts of metal–metal bonds in GaSe and InSe had the right sign and were 33% too small, but are too few for a test. No shift at a vacancy or a hydride was checked.", "series": "XPS shifts: oxygen vacancies in amorphous InGaZnO₄ of low density (5.24 g/cm³)", "cell": {"name": "cell 8, site 117", "atoms_with_no_defect": "In24 Ga24 Zn24 O96", "side_Å": 13.34, "film's_density_g/cm³": 5.24}, "charge": "0", "metals_about_the_vacant_site_in_the_perfect_film": "InZn2", "atoms_within_4_Å_of_the_defect_or_described_below,_by_their_numbers_in_this_cell,_xyz_in_Å": "the vacant site: 0.00 0.00 0.00; Zn 62: -1.31 -0.84 0.13; In 4: 1.12 -1.21 -0.71; Zn 59: -0.72 1.96 -0.38; O 134: -2.42 -0.31 1.61; O 102: -2.38 -0.66 -1.79; O 123: 0.70 2.76 -1.34; O 93: 3.07 -0.99 0.07; O 89: 0.81 -3.22 0.01; O 141: -2.75 1.81 -0.64; O 77: -2.13 -2.63 -0.07; O 164: 2.82 1.21 -1.58; O 86: -1.15 3.33 0.91; O 82: 1.61 -1.77 -2.87; Zn 67: -3.63 0.89 0.84; In 16: 2.49 3.09 -0.31", "atoms": [{"line": "O 1s of atom 141", "is": "the most changed O within 4 Å", "neighbours_(and_how_many_O_each_metal_has)": "Zn at 1.95 Å (4 O), Zn at 1.96 Å (3 O), Zn at 2.05 Å (3 O), In at 2.13 Å (5 O)", "from_the_defect_Å": 3.35, "in_the_perfect_film": "Zn at 1.93 Å (4 O), Zn at 1.95 Å (4 O), In at 2.10 Å (5 O), Zn at 2.31 Å (4 O)", "moved_from_there_Å": 0.2, "initial-state_shift_in_r²SCAN_eV": 0.32, "of_which_the_change_from_the_perfect_film_eV": 0.42, "shift_with_the_hole_eV": {"r²SCAN": 0.13, "LAK": 0.09, "HSE06": 0.12}}, {"line": "In 3d of atom 4", "is": "a metal with a share of the trapped electrons", "neighbours": "O at 2.12, 2.16 and 2.28 Å; nearest metal Zn at 2.60 Å", "from_the_defect_Å": 1.79, "in_the_perfect_film": "O at 2.05, 2.13, 2.16, 2.20 and 2.30 Å; nearest metal Ga at 3.07 Å", "moved_from_there_Å": 0.35, "s_electrons_gained_in_r²SCAN": 0.19, "initial-state_shift_in_r²SCAN_eV": 0.47, "of_which_the_change_from_the_perfect_film_eV": 0.39, "shift_with_the_hole_eV": {"r²SCAN": -0.06, "LAK": -0.04, "HSE06": -0.08}}], "other_atoms_within_4_Å": {"columns": "the atom (and its neighbours), its distance from the defect in Å, its initial-state shift in r²SCAN, and the change in that from the perfect film, in eV", "rows": ["Zn 62 (3 O) 1.56 0.82 0.62", "Zn 59 (3 O, was 4 O) 2.12 0.63 0.74", "O 134 (Zn3) 2.93 -0.59 0.08", "O 102 (InGaZn2, was InGaZn) 3.05 0.10 0.26", "O 123 (In2Zn) 3.15 -0.48 -0.07", "O 93 (In2Ga) 3.23 0.21 0.35", "O 89 (In3) 3.32 -0.45 -0.07", "O 77 (InGaZn) 3.39 -0.59 -0.35", "O 164 (InGa2) 3.45 -0.23 -0.14", "O 86 (In2Zn) 3.64 -0.88 -0.04", "O 82 (InGa2) 3.73 0.54 0.06", "Zn 67 (3 O, was 4 O) 3.83 0.49 0.49", "In 16 (5 O, was 4 O) 3.98 -0.24 -0.23"]}, "initial-state_shifts_in_r²SCAN_of_the_cell's_95_O": {"mean_change_from_the_perfect_film_of_the_10_within_4_Å_eV": 0.05, "greatest_eV": {"here": 0.8, "at_the_same_sites_in_the_perfect_film": 0.76}, "number_over_+0.8_eV": {"here": 0, "at_the_same_sites_in_the_perfect_film": 0}}, "mean_seconds_for_one_hole_on_16_vCPUs,_with_the_last_two_starting_from_r²SCAN's_orbitals": {"the start in PBEsol": 342, "r²SCAN": 562, "LAK": 722, "HSE06": 3147}, "run_times": ["r²SCAN ground state, with core levels and field gradients, in VASP, 2 runs (167 to 168 atoms): 535 to 573 s each on 16 vCPUs (AMD EPYC).", "single points with a core hole in r²SCAN, then LAK, then HSE06, in VASP, 2 runs (167 atoms): 3,957 to 5,596 s each on 16 vCPUs (AMD EPYC).", "LAK ground state, with core levels and field gradients, in VASP (167 atoms): 699 s on 16 vCPUs (Intel Xeon).", "HSE06 ground state, with core levels and field gradients, in VASP (167 atoms): 1,911 s on 16 vCPUs (Intel Xeon)."]}